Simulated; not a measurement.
{"formula": "Mg4ZnO5", "space_group": "C2/m", "property": "point defect", "of": {"defect": "Li on Zn's site"}, "method": {"name": "r²SCAN supercell at one k-point, searched from several starting structures in PBEsol, corrected for its size, and set against HSE06's band edges", "program": "VASP 6.6.1, with our DFT code for the band edges and the permittivity, and pydefect 0.10.1 for the correction", "known_error": "Twenty-four acceptors' levels were 0.26 eV from measured ones on average, and mostly too deep, and localised holes were up to 0.8 eV too deep; formation energies were 0.5 eV off for Schottky and Frenkel pairs, nearly all in halides, and a like calculation of neutral oxygen vacancies was 0.8 eV off."}, "notes": ["Charges from +1 to −1 were calculated, in a supercell of 100 atoms whose images lie 9.9 Å apart. There, at one mean-value k-point, away from Γ, VASP relaxed nine defect structures with PBEsol, and then, with r²SCAN, the best at each charge that the defect held. A relaxation stops, often at its first step in the second functional, once it is predicted to gain under 4 meV more in the first or 8 meV in the second, and that gain is counted. One that runs out of steps may have up to 50 meV left. The size correction (after Kumagai and Oba) uses a static permittivity of 11.5 to 12.3 by axis.", "The remaining notes are on the crystal's structure and ground state.", "The gap in r²SCAN is typically 20 to 30% too narrow, by our tests."], "caution": "Some of these results are doubtful; see the notes after them.", "structure": {"cell": {"a": 9.89, "b": 2.984, "c": 7.304, "beta": 119.53}, "sites": [["Mg", "4i", 0.2017, 0, 0.7996], ["Mg", "4i", 0.4016, 0, 0.602], ["Zn", "2a", 0, 0, 0], ["O", "2c", 0, 0, 0.5], ["O", "4i", 0.2013, 0, 0.303], ["O", "4i", 0.3974, 0, 0.1022]], "relaxed_in": "r²SCAN", "starting_structure": "a calculated one from the Alexandria database"}, "values": {"host_band_gap_eV": 5.4, "stable_charges": [0, -1], "further_charges_may_be_stable": true, "transition_levels": [{"charges": "0/-1", "above_valence_band_eV": 0.78, "below_conduction_band_eV": 4.62, "kind": "hole localised at the defect"}], "formation_energy_with_fermi_level_at_valence_band_top_eV": {"0": 1.15, "-1": 1.93}, "formation_energy_with_fermi_level_in_mid_gap_eV": -0.77, "growth_for_these_energies": {"favours_the_defect": "most", "chemical_potentials_from_elements_at_0_K_eV": {"Li": -2.47, "Zn": -2.17}, "in_equilibrium_with": ["the phases into which the crystal would decompose, in its place", "O₂ gas at 1000 K and 1 bar", "solid ZnO from the Materials Project", "solid Li₁₀Zn₄O₉ from the Materials Project"]}, "unpaired_electrons": {"0": 1, "-1": 0}, "capture_of_a_carrier": {"charge_before": 0, "captures": "electron", "zero_phonon_line_eV": 4.62, "relaxation_energy_eV": 1.14, "mean_phonon_energy_meV": 69, "huang_rhys_factor": 16.6, "classical_barrier_to_nonradiative_capture_eV": 2.66, "emission_peak_if_radiative_eV": 3.48, "emission_width_at_300_K_eV": 0.71}}, "ground_state": {"method": "r²SCAN", "program": "our DFT code", "energy_above_hull_meV_per_atom": 18, "magnetic_order": "none"}, "notes_on_the_results": {"notes": ["Aligned by the mean electrostatic potential, HSE06's valence-band top lies 0.93 eV below r²SCAN's, and its conduction-band bottom 0.14 eV above r²SCAN's, whose gap is 4.33 eV with the supercell's settings. Unless it is said below, a deep level stays put while those edges move, so its depth changes by that edge's shift.", "At the level (0/−1) the hole is localised on a single O (one with 1 Li and 5 Mg neighbours). Its energy is taken from the orbital that it empties, in the distorted cell with that orbital filled, since r²SCAN would spread it out, and moves with the valence-band top from r²SCAN to HSE06. It isn't known whether the defect can turn positive, since no starting structure put a second hole into the first one's distortion.", "At a charge of −1, it has 6 O at 2.13 to 2.21 Å, where Zn had 6 O at 2.13 Å. At a charge of 0 the defect has the localised hole. 70% of its orbital is on one O. The O's 5 bonds to Mg, of 2.07 Å, lengthen by between 0.06 and 0.16 Å, and its bond to Li, of 2.17 Å, lengthens by 0.13 Å.", "These energies put the crystal 18 meV per atom above its competing phases of other formulas, which is within the functional's error, so it is taken as level with them, which narrows the chemical potentials' range or fixes them.", "At a charge of 0 the defect can capture an electron from the conduction-band bottom, which frees 4.62 eV. The atoms then move, by 1.3 amu^½ Å in mass-weighted distance, and give 1.14 eV to phonons, so the emission peaks at 3.48 eV. Of that relaxation, 0.41 eV is the correction for the cell's size, mostly for the ions' polarisation beyond it. The motion and its forces are only those within the cell. By the forces that set off that motion, the phonons' mean energy is 69 meV, and so the Huang–Rhys factor is 17. That makes the band 0.66 eV wide at half its height in the cold, and 0.71 eV at 300 K. The two states' parabolas cross 2.7 eV up, which is the classical barrier to capture without light. Any error in HSE06's gap passes into these energies. Stiff modes rule the phonons' mean energy, so the Huang–Rhys factor is a lower bound. In our tests in GaN, this method's emission peaks were 0.15 to 0.9 eV too low.", "By this method a hole also traps itself in the perfect crystal, by 0.56 eV, so no more than the rest of its depth binds it to the defect.", "With the Fermi level at the valence-band top, the formation energy is 2.33 eV at a charge of +1. By these runs that charge is never stable, and in a larger cell the defect may not keep it.", "O₂ is taken as no richer than at 1000 K and 1 bar, and all else is at 0 K. With the Fermi level less than 3.47 eV below the conduction-band bottom its energy is below zero, so it would form until it had pushed the Fermi level back.", "Only the nearest neighbours are listed, so longer bonds may be left out. HSE06 often makes so wide a gap too narrow, by a few tenths of an eV or, in the widest, by over 2 eV, so levels may lie further from one edge or both than is given, and one just inside the true gap may be missed. The edges' error also passes into the formation energies of charged states, and of those with a shallow or localised carrier."]}, "run_times": {"this_property": ["Our DFT code, r²SCAN single point (10 atoms, 108 k-points): 5 s on 4 vCPUs (Intel Xeon 6975P-C).", "Our DFT code, HSE06 single point with band energies (10 atoms, 81 k-points, bands at 4 k-points): 25 s on 16 vCPUs (AMD EPYC).", "Our DFT code, r²SCAN single point with band energies (10 atoms, 225 k-points, bands at 4 k-points): 6 s on 4 vCPUs (AMD EPYC 9R45).", "Our DFT code, r²SCAN DFPT Γ-point phonons, permittivity and Born charges with their ground state (10 atoms, 108 k-points, further k-points of its own for the field's response): 68 s on 4 vCPUs (Intel Xeon Platinum 8488C).", "pydefect, finite-size charge corrections, 12 runs: 2 to 4 s each on 4 vCPUs (AMD EPYC), summing to 34 s.", "Its runs, timed or not, include those on the perfect crystal, and any on an element, but not those behind its hull of competing phases."]}}